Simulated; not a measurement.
{"formula": "ZrPd12Bi3", "space_group": "P4/mmm", "property": "plasma frequency and Fermi velocity", "method": {"name": "r²SCAN", "program": "The DFT code and BoltzTraP2 26.3.1", "known_error": "In our tests on 28 metals, its plasma frequencies missed the measured ones by 13% in the median and were mostly too high, most of all in the magnets Fe and FeSn, at 1.7 and 2.6 times the measured."}, "notes": ["BoltzTraP2 interpolated the bands from 1309 irreducible k-points. The sums over the Fermi surface are at 300 K, without spin–orbit coupling. The plasma frequency is Drude's, unscreened. All electrons are taken to have one mean free path λ, which isn't calculated. Correlations that make electrons heavier are left out."], "structure": {"cell": {"a": 4.068, "c": 16.387}, "sites": [["Zr", "1a", 0, 0, 0], ["Pd", "1c", 0.5, 0.5, 0], ["Pd", "1d", 0.5, 0.5, 0.5], ["Pd", "2h", 0.5, 0.5, 0.2454], ["Pd", "4i", 0, 0.5, 0.1175], ["Pd", "4i", 0, 0.5, 0.3728], ["Bi", "1b", 0, 0, 0.5], ["Bi", "2g", 0, 0, 0.2486]], "relaxed_in": "r²SCAN", "starting_structure": "a calculated one from the Alexandria database"}, "values": {"plasma_frequency_eV": 3.06, "rms_fermi_velocity_1e5_m_per_s": 2.78, "resistivity_times_mean_free_path_1e-16_ohm_m2": 17.2, "lowest_plasma_frequency_eV": 2.19, "highest_plasma_frequency_eV": 3.42, "resistivity_times_mean_free_path_along_best_axis_1e-16_ohm_m2": 14.4, "resistivity_times_mean_free_path_along_worst_axis_1e-16_ohm_m2": 28.5}, "ground_state": {"method": "r²SCAN", "program": "dft", "energy_above_hull_meV_per_atom": 25, "magnetic_order": "none"}, "notes_on_the_results": {"notes": ["The plasma frequency is 3.42 eV in the ab plane and 2.19 along c, with a root mean square of 3.06. On their own k-mesh, these sums have 0.79 states per eV and atom at the Fermi level.", "The resistivity times λ is 14.4 × 10⁻¹⁶ Ω m² in the ab plane and 28.5 along c, with a harmonic mean of 17.2."]}, "run_times": {"this_property": ["r²SCAN single point with band energies, 11 runs (16 atoms, 196 k-points): from 9 s (bands at 40 k-points) to 42 s (bands at 320 k-points) on 16 vCPUs, summing to 5.0 min.", "BoltzTraP2, band interpolation and Boltzmann transport, 5 runs (16 atoms, 9 bands): from 7 s (90 irreducible k-points) to 30 s (1,309 irreducible k-points) on 4 vCPUs (AMD EPYC), summing to 71 s.", "Together these used 84 vCPU-minutes."]}}